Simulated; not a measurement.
{"material": "amorphous Ti₇₁Al₂₀Nb₉ oxide", "nominal_atomic_percent": {"Al": 6.79, "Nb": 3.06, "O": 66.04, "Ti": 24.11}, "how_its_cells_were_made": "The learned potential PET-MAD-S 1.6 cooled 6 melts of about 101 atoms (starting temperature 2800 to 3300 K) at 62 to 72 K/ps, with its pressure corrected to DFT's, to 45% of their starting temperature, and then to 300 K in a few ps. VASP, in r²SCAN+rVV10 without spin, then relaxed each glass's atoms and volume at 0 K. Springs kept the hot anions from pairing. So fast a quench leaves more disorder than a real glass has, and the composition may really crystallise or unmix.", "cell": "Number 3 of 6. One cell's values scatter about the glass's.", "atoms_in_the_cell": {"Al": 7, "Nb": 3, "O": 66, "Ti": 24}, "structure": {"method": "A learned potential's quench, last relaxed in r²SCAN+rVV10 by our DFT code.", "cubic_cell_side_angstrom": 10.366, "positions_angstrom": {"Al": [[1.59, 6.84, 8.82], [10.19, 4.82, 0.36], [2.38, 4.2, 8.89], [7.06, 6.39, 2.6], [4.8, 2.6, 4.05], [3.73, 9.89, 4.84], [1.41, 10.12, 3.45]], "Nb": [[0.64, 1.96, 0.8], [7.82, 3.79, 8.98], [5.08, 9.41, 7.97]], "O": [[2.39, 0.72, 4.72], [7.92, 1.65, 8.84], [3.92, 9.65, 6.57], [5.01, 8.65, 4.33], [0.02, 7.8, 8.43], [5.82, 2.49, 2.42], [2.39, 8.63, 4.46], [1.51, 8.04, 10.27], [2.0, 3.84, 7.11], [9.89, 6.45, 1.12], [1.01, 3.05, 4.38], [3.47, 3.57, 3.38], [9.26, 3.23, 0.45], [6.75, 3.43, 7.38], [0.31, 8.79, 2.68], [7.93, 5.77, 6.91], [5.28, 6.67, 2.96], [0.01, 7.79, 5.36], [8.39, 1.4, 5.91], [0.98, 5.24, 9.45], [4.01, 1.3, 0.68], [3.89, 3.22, 9.35], [7.48, 9.99, 3.76], [8.3, 7.56, 3.16], [5.45, 9.62, 1.65], [2.82, 9.37, 2.32], [9.02, 3.93, 5.29], [1.73, 0.3, 10.26], [10.0, 10.31, 8.03], [9.77, 0.75, 0.09], [5.43, 5.46, 6.38], [2.28, 7.24, 7.19], [6.29, 3.02, 4.97], [1.24, 5.4, 4.75], [6.17, 5.31, 9.14], [3.24, 5.85, 9.21], [8.83, 2.31, 3.04], [4.57, 4.81, 1.0], [9.4, 3.41, 7.99], [2.34, 1.09, 7.6], [0.33, 2.11, 6.34], [4.02, 7.67, 0.94], [7.42, 0.96, 1.25], [5.12, 7.6, 8.77], [4.91, 0.76, 4.03], [6.32, 0.2, 6.59], [6.89, 6.98, 0.84], [7.64, 4.75, 2.19], [6.64, 3.15, 0.07], [9.02, 8.92, 0.06], [5.92, 7.94, 6.46], [2.14, 6.44, 2.45], [8.24, 8.6, 5.81], [10.17, 0.14, 4.33], [0.05, 5.81, 6.91], [1.63, 2.68, 9.68], [8.71, 5.33, 9.68], [1.22, 1.18, 2.32], [3.72, 9.71, 9.3], [7.84, 7.57, 8.43], [3.51, 6.47, 4.65], [4.88, 1.26, 8.22], [6.56, 9.79, 9.23], [6.92, 5.83, 4.42], [4.11, 2.43, 5.87], [0.95, 3.95, 1.64]], "Ti": [[9.23, 8.72, 4.09], [6.66, 9.35, 5.31], [8.31, 7.17, 10.17], [0.41, 4.25, 6.09], [4.7, 6.3, 10.21], [7.74, 3.07, 1.8], [6.24, 0.47, 2.64], [3.81, 9.7, 0.82], [4.88, 3.1, 0.61], [1.85, 4.3, 3.28], [3.14, 1.37, 9.24], [7.29, 4.46, 5.59], [9.28, 1.54, 7.47], [7.9, 0.21, 10.07], [2.26, 2.0, 6.11], [3.66, 7.57, 2.93], [0.28, 9.55, 9.55], [1.8, 7.11, 5.52], [5.28, 6.69, 5.0], [0.92, 7.49, 1.57], [9.64, 1.9, 4.62], [6.32, 6.45, 7.73], [5.7, 2.01, 6.78], [9.28, 7.25, 7.01]]}}, "density": {"method": "The volume that VASP's r²SCAN+rVV10 gave after the learned potential's quench.", "known_error": "It was 4% from the measured density (root mean square) in 45 oxide glasses and dense films.", "g_per_cm3": 3.98}, "thermal_conductivity": {"method": "Calculated by the harmonic theory of Allen and Feldman, in r²SCAN+rVV10 without spin, by our plane-wave PAW DFT code. That relaxed the cell's atoms again at its volume, to 0.003 eV/Å, and found its force constants by perturbation theory, at 500 eV and Γ. They were interpolated to 4×4×4 wavevectors, with the long-ranged forces of the Born charges. A mode's diffusivity sums its couplings to the others by the heat flux, and we gave that sum's delta function a Gaussian's standard deviation of 1.3 meV, which is four spacings of the lower half of the modes. The modes have Bose–Einstein statistics, and the structure is frozen at every temperature. Anharmonicity, the long free paths of sound waves, any electrons' heat and a film's interfaces are left out.", "known_error": "It usually reads low, and it failed its check on films. For about 55 bulk oxide glasses at room temperature, it gave a median 0.8 of the measured value, and 0.65 to 1.1 for eight in ten. About a quarter of those were measured as diffusivities, which we multiplied by our own heat capacities. For 19 oxide and nitride films the median was 0.8 too, but that range was 0.5 to 1.6, and it predicted the changes between one laboratory's films no better than assuming none. In–Zn and In–Ga–Zn oxides read 0.45 to 0.75, and no oxide of Hf or Zr could be checked. Other temperatures are nearly unchecked, and the cold values can be much lower still, as Si₃N₄'s was at 100 K.", "at_300_k_w_per_m_k": 1.27, "along_x_y_and_z_at_300_k_w_per_m_k": [1.29, 1.26, 1.25], "by_temperature_w_per_m_k": {"100 K": 0.527, "150 K": 0.802, "200 K": 1.01, "250 K": 1.16, "300 K": 1.27, "400 K": 1.41, "500 K": 1.49, "600 K": 1.54}}, "dielectric_response": {"method": "Perturbation theory in r²SCAN+rVV10 by our DFT code, on a shifted 2×2×2 mesh, with the ions' part from the harmonic modes at Γ. One soft mode can dominate that part in a cell.", "known_error": "These weren't themselves checked against measurements. In 356 oxide cells both constants were a median 2% above those of a method in VASP, whose static constant erred by about 25% against measured oxides. That one was 1.6 to 1.8 times too high for five of nine films with much La or Zr, and only 0.4 to 0.6 of the four highest measured constants, those of Nb₂O₅, SrTa₂O₆, LaLuO₃ and a bismuth borate.", "electronic_dielectric_constant": 5.08, "static_dielectric_constant": 23.7, "mean_born_charges_e": {"Al": 3.52, "Nb": 6.06, "O": -2.47, "Ti": 5.01}}, "run_times": ["r²SCAN+rVV10 relaxation, perturbation theory with a field and Allen–Feldman sums in our DFT code (100 atoms): 446 s on 16 vCPUs (AMD EPYC)."]}